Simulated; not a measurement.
{"formula": "EuCu3Fe4O12", "space_group": "Im-3", "property": "band gap", "method": {"name": "HSE06, without phonons or spin–orbit coupling", "program": "dft", "known_error": "In our tests on 44 magnetic insulators of 3d metals, HSE06 missed the measured gap, mostly an edge of absorption, by 0.7 eV on average, and was usually too wide."}, "notes": ["Whether the gap is direct is judged in the zone of the magnetic cell, which is twice as large as the crystal's primitive cell and folds its bands.", "HSE06 can hold up moments and open a false gap in a compound that is really a metal, as many with one d electron or a mixed valence are.", "HSE06 with spin–orbit coupling isn't set up here for magnets.", "Spin–orbit coupling, which is left out, splits a partly filled f shell, and may change this gap markedly.", "The remaining notes are on the crystal's structure and ground state.", "The measured crystal that matches it was made under high pressure, and may be only metastable at normal pressure.", "r²SCAN puts Eu's filled 4f levels too high, which narrows the gap of a compound of divalent Eu or closes it, and its volume can be 5% too small. It also binds trivalent Eu too weakly, by about 0.6 eV for each Eu atom beyond its usual error, in our test against measurement. r²SCAN binds monovalent Cu in oxides too weakly against divalent Cu and the metal, by about 0.1 eV for each Cu atom in our test against measurement. So it makes Cu₂O unstable against CuO and Cu, though the real one is stable.", "r²SCAN+U can choose the wrong magnetic order, or give one to a crystal that really has none."], "caution": "The crystal's structure or ground state is in some doubt; see the notes after the results.", "values": {"band_gap_eV": 2.0, "gap_type": "direct", "least_direct_gap_eV": 2.0, "band_gap_with_spin_orbit_eV": null, "sizes_of_the_largest_moments_within_atomic_spheres_μB": {"Eu": 5.98, "Fe": 3.98}}, "measured": ["Measured: band gap 0.12 eV (A-site ordered quadruple perovskite, low-temperature antiferromagnetic insulator, ceramic, infrared reflectivity)."], "structure": {"cell": {"a": 7.387}, "sites": [["Eu", "2a", 0, 0, 0], ["Cu", "6b", 0, 0.5, 0.5], ["Fe", "8c", 0.25, 0.25, 0.25], ["O", "24g", 0, 0.166, 0.3108]], "relaxed_in": "r²SCAN+U (U = 2.5 eV on Fe)", "starting_structure": "a measured one from the Crystallography Open Database"}, "ground_state": {"method": "r²SCAN+U", "program": "dft", "energy_above_hull_meV_per_atom": 7, "band_gap_eV": 0.12, "magnetic_order": "antiferromagnetic", "kind_of_order_is_decided_in_this_method": false}, "notes_on_the_results": {"notes": ["The remaining notes are on the crystal's structure and ground state.", "Its Eu has a moment of about 6 μB, which marks it as trivalent, or nearly so. The real trivalent ion has no moment in its ground state, since its orbital moment, which is left out here, cancels its spin. r²SCAN+U also puts its one empty majority-spin 4f level at or just above the Fermi level, which closes any real gap or makes it far too narrow.", "The magnetic order is undecided, since the states that were compared may fill their orbitals differently.", "A distortion to a lower symmetry shifts atoms by up to 0.02 Å, which is averaged out in the structure that is given."]}, "run_times": {"this_property": ["HSE06 single point with band energies, 2 runs (40 atoms, 3×3×3 k-mesh, bands at 3 k-points, spin-polarised): 2.5 to 2.7 min each on 32 vCPUs (AMD EPYC)."]}}